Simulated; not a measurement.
{"formula": "Lu6Ge4O17", "space_group": "P2/c", "property": "a calculation that gave no result", "of": {"calculation": "a search for hops in a learned potential", "settings": {"ion": "Lu", "by": "interstitial"}}, "method": {"name": "a search for hops in a learned potential, for the crystal as relaxed in r²SCAN", "program": "UPET 0.3.1, and the DFT code"}, "notes": ["The remaining notes are on the crystal's structure and ground state.", "The gap in r²SCAN is typically 20 to 30% too narrow, by our tests."], "structure": {"cell": {"a": 10.89, "b": 6.868, "c": 10.528, "beta": 111.58}, "sites": [["Lu", "4g", 0.073, 0.1617, 0.4266], ["Lu", "4g", 0.3304, 0.4053, 0.6946], ["Lu", "4g", 0.4515, 0.2533, 0.0256], ["Ge", "4g", 0.117, 0.3613, 0.8967], ["Ge", "4g", 0.2764, 0.0761, 0.229], ["O", "2e", 0, 0.5296, 0.25], ["O", "4g", 0.0549, 0.1558, 0.9488], ["O", "4g", 0.1286, 0.1426, 0.2482], ["O", "4g", 0.1461, 0.4477, 0.5128], ["O", "4g", 0.2573, 0.1122, 0.6119], ["O", "4g", 0.2597, 0.3239, 0.8623], ["O", "4g", 0.344, 0.2764, 0.1722], ["O", "4g", 0.4005, 0.0222, 0.3872], ["O", "4g", 0.4855, 0.4229, 0.6126]], "relaxed_in": "r²SCAN", "starting_structure": "a measured one from the Crystallography Open Database"}, "ground_state": {"method": "r²SCAN", "program": "dft", "energy_above_hull_meV_per_atom": 14, "magnetic_order": "none"}, "notes_on_the_results": {"notes": ["No barrier is given for interstitial Lu, since the search in the learned potential failed to reach the saddle of a hop that may decide the barrier, and a second search, in PET-OMat, gave no sound path either. So DFT had no sound path to calculate. The search ran in the learned potential PET-MAD, in a supercell of 108 atoms that repeats every 12.0 Å, with the crystal's lattice held. The interstitial and its saddles were then relaxed again in a cell of 324 atoms (13.7 Å), whose energies are given. The potential has no notion of charge. The interstitial can rest in several forms. The lowest turned up only along one of the paths, and is a pair of Lu atoms 3.12 Å apart that share one Lu1 site. Form A, which is 0.67 eV lower, is at (0.50, 0.09, 0.75), with 6 O at 2.20 to 2.35 Å, 2 more O at 2.95 Å, 2 Ge at 2.81 Å and 6 Lu at 3.00 to 3.42 Å. Form B, which is 0.18 eV lower, is a pair of Lu atoms 3.31 Å apart that share one Lu1 site. Form C, which is 0.26 eV lower, is a pair of Lu atoms 3.24 Å apart that share one Lu3 site. Form D, which is 0.02 eV higher, is at (0.11, 0.43, 0.15), with 7 O at 2.13 to 2.42 Å, 4 Ge at 2.92 to 3.05 Å and 2 Lu at 2.99 to 3.05 Å. Form E, which is as low, is at (0.31, 0.32, 0.44), with 6 O at 2.11 to 2.35 Å, 1 more O at 2.94 Å, 2 Ge at 2.80 to 3.01 Å and 5 Lu at 2.99 to 3.41 Å. Those heights are against the first, which is the lowest in the cell of 108 atoms, but not in a larger one. Energies are counted from the interstitial's lowest form. The interstitial's lowest hops are one from form A to form B, in which 2 atoms move, but not in step, by 3.81 and 2.10 Å, with its saddle at 1.04 eV (1.82 in the smaller cell); one from form A to form B, in which 3 atoms move together, by 2.99, 2.76 and 1.28 Å, at 1.10 eV (1.94 in the smaller cell); one from form A to form D, in which 2 atoms move together, by 2.76 and 2.56 Å, at 1.10 eV (1.94 in the smaller cell); one from form C to form B, in which 3 atoms move, but not in step, by 2.55, 2.24 and 2.10 Å, at 1.27 eV (2.10 in the smaller cell); one from form A to form C, in which 2 atoms move together, by 2.66 and 2.24 Å, at 1.28 eV (2.10 in the smaller cell). Of 70 candidate hops, 21 were followed to a saddle, and 4 of those proved to be several hops in a row. The search dropped 3 of the 70 beforehand, for lying over about 5 eV halfway or for sliding to another resting place. As the potential relaxes them, without DFT, the hops that it followed to a saddle cross the crystal along [201] at 1.10 eV, which fails a check and may be far off. That figure doesn't count as a value. Halfway along, and roughly relaxed by the potential in the smaller cell, 2 hops whose saddles weren't reached lie at 1.81 eV and 2.22 eV. The search broke down there, so that is no result. Their bands had their highest images at 32.48 eV and 21.05 eV when given up, which is no result either. The search was then repeated with PET-OMat as the potential. As the potential relaxes them, without DFT, the hops that it followed to a saddle cross the crystal along [201] at 1.15 eV, which fails a check and may be far off. That figure doesn't count as a value. Halfway along, and roughly relaxed by the potential in the smaller cell, one hop whose saddle wasn't reached lies at 1.68 eV. The search broke down there, so that is no result. Its band had its highest image at 61.61 eV when given up, which is no result either. Every barrier, place, length and energy here, but the perfect crystal's, comes from structures that the learned potential relaxed and DFT didn't. Fixed settings of the search for hops, unless a run says otherwise: BFGS relaxes the defect's forms to 0.015 eV/Å or for 150 steps, whichever comes first. Each hop is first relaxed halfway along, in up to 5 of the roomiest ways past the atoms in between. Only hops that may bear on a barrier, and a few more, get a band, by one of those ways. Another way gets one only if its middle lies below that band's top, so a lower way can be missed. A band starts with 5 to 9 images between its ends, and has springs of 1 eV/Å² and the improved tangent. FIRE moves it to 0.3 eV/Å or for 25 steps, and then, with its top image climbing and looser limits for the others, to 0.04 eV/Å or for 80 steps. A band that passes a resting place is split there. A top image that hasn't settled is then moved on its own, by BFGS. A hop is given up if its ends relax to other places, if over 0.12 eV/Å is left on its top image, or if an atom jumps over 2.2 Å between images. In a larger cell BFGS relaxes each form and saddle to 0.01 eV/Å or for 110 steps, with a saddle kept from moving along its unstable mode, or along its band if none is found. It counts as lost there if its fastest atom's distance to one of its 4 nearest neighbours changes by over 0.3 Å. Any band still running 120 minutes into the search is stopped, and so is any relaxation at 180 minutes. Fixed settings of the denser bands in PET-MAD: up to 12 hops that still have no saddle, and may decide the easiest path or the barrier that was asked for, get such bands from two starts, and keep the lower. Those have 7 to 35 images between their ends, whatever number the run has set, and springs of 5 eV/Å². FIRE moves them whole for up to 250 steps, and only then do their top images climb, by BFGS. They are given up 220 minutes into the search, and in this potential the search's other two limits on time are 180 minutes longer than usual. Within one search, any second potential only recalculates the energies, with no atom moved, and its figures aren't given here."]}, "run_times": {"this_calculation": ["The learned potential PET-MAD, relaxations and nudged elastic bands for an interstitial's hops, then single points of the smaller cell in PET-OMat (109 atoms, at least 21 paths, minima and saddles relaxed again with 325 atoms): 5.2 h on 16 vCPUs (AMD EPYC).", "The learned potential PET-OMat, relaxations and nudged elastic bands for an interstitial's hops, then single points of the smaller cell in PET-MAD (109 atoms, at least 25 paths, minima and saddles relaxed again with 325 atoms): 4.4 h on 16 vCPUs (AMD EPYC).", "Together these used 153 vCPU-hours."]}}